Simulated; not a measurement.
{"formula": "LaSbO4", "space_group": "P2_1/c", "property": "point defect", "of": {"defect": "Sb vacancy"}, "method": {"name": "r²SCAN supercell at one k-point, searched from several starting structures in PBEsol, corrected for its size, and set against HSE06's band edges", "program": "VASP 6.6.1, with our DFT code for the band edges and the permittivity, and pydefect 0.10.1 for the correction", "known_error": "This sort of defect wasn't checked systematically, but donors' levels deeper than 0.1 eV were 0.4 eV from measured ones on average, and anion vacancies' 0.6 eV; formation energies were 0.5 eV off for Schottky and Frenkel pairs, nearly all in halides, and a like calculation of neutral oxygen vacancies was 0.8 eV off."}, "notes": ["Charges from +3 to −5 were calculated, in a supercell of 96 atoms whose images lie 10.8 Å apart. There, at one mean-value k-point, away from Γ, VASP relaxed 92 defect structures with PBEsol, and then, with r²SCAN, the best at each charge that the defect held. A relaxation stops, often at its first step in the second functional, once it is predicted to gain under 4 meV more in the first or 8 meV in the second, and that gain is counted. One that runs out of steps may have up to 50 meV left. The size correction (after Kumagai and Oba) uses a static permittivity of 12.4 to 18.3 by axis.", "Only the nearest neighbours are listed, so longer bonds may be left out.", "The remaining notes are on the crystal's structure and ground state.", "The gap in r²SCAN is typically 20 to 30% too narrow, by our tests."], "caution": "Some of these results are doubtful; see the notes after them.", "structure": {"cell": {"a": 5.421, "b": 5.095, "c": 13.672, "beta": 109.52}, "sites": [["La", "4e", 0.1553, 0.1994, 0.1638], ["Sb", "4e", 0.4189, 0.2485, 0.4306], ["O", "4e", 0.0877, 0.1244, 0.333], ["O", "4e", 0.2563, 0.5638, 0.4722], ["O", "4e", 0.3632, 0.0714, 0.5552], ["O", "4e", 0.4948, 0.1045, 0.8136]], "relaxed_in": "r²SCAN", "starting_structure": "a calculated one from the Materials Project"}, "values": {"stable_charges": null, "transition_levels": null, "formation_energy_with_fermi_level_at_valence_band_top_eV": null, "formation_energy_with_fermi_level_in_mid_gap_eV": null}, "ground_state": {"method": "r²SCAN", "program": "our DFT code", "energy_above_hull_meV_per_atom": 0, "magnetic_order": "none"}, "notes_on_the_results": {"notes": ["The band edges are HSE06's, by our DFT code, 5.0 eV apart. Aligned by the mean electrostatic potential, HSE06's valence-band top lies 0.78 eV below r²SCAN's, and its conduction-band bottom 0.34 eV above r²SCAN's, whose gap is 3.84 eV with the supercell's settings. These values leave out spin–orbit coupling, which hardly changes the ground state's gap. Unless it is said below, a deep level stays put while those edges move, so its depth changes by that edge's shift.", "The defect's levels aren't settled, since at a charge of +1, 0, −1 and −2 a run didn't finish or didn't settle.", "The study goes on without counting those runs of the defect, so none of the numbers below is settled. As the Fermi level rises through the gap, the defect's charge goes from +3 to +2, then 0, then −1, then −2, then −3, then −5. (+3/+2) lies 0.24 eV above the valence-band top and 4.72 eV below the conduction-band bottom. (+2/0) lies 1.46 eV above the valence-band top and 3.50 eV below the conduction-band bottom. It takes more than one electron at once (negative U), and there the charge +1 lies 0.16 eV higher. (0/−1) lies 1.64 eV above the valence-band top and 3.32 eV below the conduction-band bottom. (−1/−2) lies 2.35 eV above the valence-band top and 2.61 eV below the conduction-band bottom. (−2/−3) lies 2.61 eV above the valence-band top and 2.35 eV below the conduction-band bottom. (−3/−5) lies 3.04 eV above the valence-band top and 1.92 eV below the conduction-band bottom. It takes more than one electron at once, but there the charge −4 lies 0.09 eV higher, so near that a negative U isn't shown.", "At a charge of −5, its 6 nearest O (at first 1.93 to 2.05 Å away) move by 0.1 to 0.5 Å outwards. At a charge of −3, one O atom nearby moves 2.4 Å, into the empty site, and then has 1 O at 1.51 Å. At a charge of −2, with one unpaired electron and 88% of the atoms' spin on two O, one O atom nearby moves 2.5 Å, into the empty site, and then has 1 O at 1.36 Å. At a charge of −1, one O atom nearby moves 1.6 Å, into the empty site, and then has 2 O at 1.45 Å. At a charge of 0, with one unpaired electron and 73% of the atoms' spin on three O, one O atom nearby moves 1.6 Å, into the empty site, and then has 2 O at 1.41 Å.", "Formation energy, not settled: 6.23 eV with the Fermi level in mid-gap (4.04 eV at the valence-band top and −4.91 eV at the conduction-band bottom), under the conditions of growth that favour the defect most, with a chemical potential, counted from the element at 0 K, of −3.10 eV for Sb, in equilibrium with O₂ gas at 1000 K and 1 bar and solid La₃SbO₇ from the Materials Project. Under the conditions that favour it least, it costs 2.66 eV more. Where the energy is below zero, the defect would form until it had moved the Fermi level.", "At a charge of −1 the defect can capture an electron from the conduction-band bottom, which frees 2.61 eV. Its luminescence isn't settled, since with the atoms held the charge of −2 didn't stay on the defect, so these numbers are only for information. The atoms then move, by 8.6 amu^½ Å in mass-weighted distance, and give 2.98 eV to phonons, which is more than that, so it gives off no light. Of that relaxation, 0.13 eV is the correction for the cell's size, mostly for the ions' polarisation beyond it. The motion and its forces are only those within the cell. By the forces that set off that motion, the phonons' mean energy is 10 meV, and so the Huang–Rhys factor is 286. The two states' parabolas cross 0.01 eV up, which is the classical barrier to capture without light. Any error in HSE06's gap passes into these energies.", "At a charge of +1, 0, −1 and −2 at least one starting structure didn't settle, or rearranged the whole cell, and is left out. At a charge of −3 or above, the vacancy's holes can bond the anions around it in many ways. So further starting structures brought those anions together, or moved one towards the empty site. The most promising new structures, if any, were also relaxed in r²SCAN, and count where it finds them clearly lower. A still lower one isn't ruled out. That near the valence-band top, and at so high a charge, (+3/+2) may not lie in the gap at all, given the error of the correction for the cell's size. At a charge of −5 the correction for the cell's size is 3.7 eV. It takes the charge as a point, and hasn't been tested here at so high a charge, so what rests on that state is less sure than usual.", "The remaining notes are on the crystal's structure and ground state.", "Only estimates put some other structures of this formula higher, so one may still be lower. They rest partly on a stored DFT result in ABINIT's r²SCAN, shifted by a fit to the scale of our DFT code's r²SCAN, and partly on a structure that a learned potential relaxed, and DFT didn't."]}, "run_times": {"this_property": ["Our DFT code, r²SCAN single point (24 atoms, 32 k-points): 17 s on 4 vCPUs (AMD EPYC).", "Our DFT code, HSE06 single point (24 atoms, 18 k-points): 1.7 min on 16 vCPUs (AMD EPYC).", "Our DFT code, r²SCAN single point with band energies (24 atoms, 60 k-points, bands at 4 k-points): 11 s on 16 vCPUs (AMD EPYC).", "Our DFT code, r²SCAN DFPT Γ-point phonons, permittivity and Born charges with their ground state (24 atoms, 32 k-points, further k-points of its own for the field's response): 80 s on 16 vCPUs (AMD EPYC).", "pydefect, finite-size charge corrections, 98 runs: 2 to 4 s each on 4 vCPUs, summing to 3.8 min.", "Its runs, timed or not, include those on the perfect crystal, and any on an element, but not those behind its hull of competing phases."]}}